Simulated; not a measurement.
{"formula": "Sc3Hf3FeBi2", "space_group": "P-62m", "property": "relaxed structure and formation energy", "method": {"name": "r²SCAN", "program": "our DFT code", "known_error": "On magnetic metals in our tests, it missed measured formation enthalpies by 0.08 eV per atom and volumes by 2% on average. Its competing phases and elements may have used any of our builds. Put on one zero, their energies agreed within 0.13 meV per atom in nine of ten, but about one magnetic run in fifty ended in another state."}, "notes": ["A learned potential took the relaxation's first steps, and DFT finished it. No distortion of lower symmetry was looked for, except any that an order of spins or orbitals brings, so the crystal may be unstable against one.", "The values with spin–orbit coupling rest on a further run, with no atom moved and the spins started along c. All the others leave it out. In our tests on six compounds, our DFT code and VASP differed by 0.01 eV per atom on average in the coupling's effect on the formation energy.", "The hull is built from a list of measured and predicted phases of these elements, in the same method. Most of those were relaxed by a learned potential and then loosely by DFT, which in a few left the potential's cell as it was.", "In our tests the cohesive energies of 22 transition metals missed by 0.4 eV per atom on average, and a compound carries its elements' errors in proportion.", "Without spin–orbit coupling, which lowers free atoms of Tl, Pb, Bi and Po, the cohesive energy is too high.", "The states at the Fermi level are averaged over about 0.1 eV.", "Our list of phases has no other structure of this formula, so none was compared.", "r²SCAN puts the magnetic metals Cr, Fe and Co too low in energy beside many of their compounds, so one that has been made can seem unstable, most of all where that element is among its competing phases. In our tests, the formation energies of CoSb, Co₂P, Zr₂Co, HfCo₂, FeGe, FeSi and Cr₃Si lay about 0.1 to 0.2 eV per atom above measured ones, but those of Pt's alloys with Cr or Fe (CrPt₃, FePt, FePt₃ and Fe₃Pt) lay about as far below.", "r²SCAN can give a metal moments that are too large, or that the real one lacks, and can choose the wrong order."], "structure": {"cell": {"a": 7.714, "c": 3.968}, "sites": [["Sc", "3f", 0.389, 0, 0], ["Hf", "3g", 0.7762, 0, 0.5], ["Fe", "1a", 0, 0, 0], ["Bi", "2d", "1/3", "2/3", 0.5]], "relaxed_in": "r²SCAN", "before_relaxation": {"source": "a calculated one from the Open Quantum Materials Database", "space_group": "P-62m", "cell": {"a": 7.865, "c": 3.748}, "sites": [["Sc", "3f", 0.3847, 0, 0], ["Hf", "3g", 0.7723, 0, 0.5], ["Fe", "1a", 0, 0, 0], ["Bi", "2d", "1/3", "2/3", 0.5]]}}, "values": {"formation_energy_eV_per_atom": -0.387, "energy_above_hull_meV_per_atom": 66, "cohesive_energy_eV_per_atom": 4.88, "band_gap_eV": 0.0, "states_at_fermi_level_per_eV_per_atom": 0.37, "unenhanced_sommerfeld_coefficient_mJ_per_K2_per_mol_of_atoms": 0.88, "density_g_per_cm3": 9.29, "volume_Å3_per_atom": 22.72, "magnetic_order": "ferromagnetic", "kind_of_order_is_decided_in_this_method": true, "net_moment_μB_per_formula_unit": 3.12, "formation_energy_with_spin_orbit_eV_per_atom": -0.37, "band_gap_with_spin_orbit_eV": 0.0, "states_at_fermi_level_with_spin_orbit_per_eV_per_atom": 0.4, "dimensions_of_bonding": 3, "is_polar": false, "nearest_neighbours_Å": {"Hf–Fe": 2.63, "Sc–Fe": 3.0, "Hf–Bi": 3.08}, "neighbours": {"Sc": "1 Fe at 3.00 Å, 4 Bi at 3.10 Å and 6 Hf (4 at 3.28 and 2 at 3.59 Å)", "Hf": "2 Fe at 2.63 Å (98° apart), 2 Hf at 2.99 Å, 2 Bi at 3.08 Å and 6 Sc (4 at 3.28 and 2 at 3.59 Å)", "Fe": "6 Hf at 2.63 Å and 3 Sc at 3.00 Å", "Bi": "3 Hf at 3.08 Å and 6 Sc at 3.10 Å"}, "shortest_distances_of_other_pairs_Å": {"Sc–Sc": 3.97, "Fe–Fe": 3.97, "Bi–Bi": 3.97}, "lowest_mixture_of_other_formulas": [{"formula": "Sc5Bi3", "space_group": "Pnma", "share_of_atoms": 0.444, "formation_energy_eV_per_atom": -0.711, "structure_is_from": "the Materials Project"}, {"formula": "Hf", "share_of_atoms": 0.278}, {"formula": "HfFe2", "space_group": "Fd-3m", "share_of_atoms": 0.167, "formation_energy_eV_per_atom": -0.256, "structure_is_from": "the Materials Project"}, {"formula": "ScBi", "space_group": "P6_3/mmc", "share_of_atoms": 0.111, "formation_energy_eV_per_atom": -0.85, "structure_is_from": "our own calculations"}], "energy_above_that_mixture_meV_per_atom": 66}, "notes_on_the_results": {"notes": ["The formation energy is relative to hcp Sc (ferromagnetic in r²SCAN, unlike the real metal; the moments lower that metal by about 40 meV per Sc atom), hcp Hf, ferromagnetic bcc Fe and rhombohedral Bi."]}, "run_times": {"relaxation_and_ground_state": ["The learned potential PET-OMat, first guess at the structure, which DFT may not use (9 atoms): 7 s on 4 vCPUs (AMD EPYC).", "Our DFT code, r²SCAN single point, 8 runs (9 atoms): from 12 s (250 k-points, light settings) to 61 s (624 k-points, spin-polarised) on 4 vCPUs, summing to 4.5 min.", "Our DFT code, r²SCAN single point, 10 runs (spin-polarised): from 18 s (18 atoms, 5×5×5 k-mesh, light settings) to 2.9 min (36 atoms, 120 k-points, light settings) on 16 vCPUs (AMD EPYC), summing to 10 min.", "Our DFT code, r²SCAN relaxation, 2 runs (9 atoms, 250 k-points, spin-polarised): 15 s (2 steps) and 21 s (6 steps) on 16 vCPUs (AMD EPYC).", "Our DFT code, r²SCAN single point with band energies (9 atoms, 624 k-points, bands at 128 k-points, spin-polarised): 67 s on 16 vCPUs (Intel Xeon).", "Our DFT code, r²SCAN single point with density of states (9 atoms, 128 k-points, 1,024-point k-mesh for the density of states, spin-polarised): 11 s on 16 vCPUs (AMD EPYC).", "Our DFT code, r²SCAN+SOC single point with density of states (9 atoms, 128 k-points, 1,024-point k-mesh for the density of states): 32 s on 16 vCPUs (AMD EPYC).", "Together these used 3.6 vCPU-hours."]}}